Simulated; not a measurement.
{"formula": "CsLuP2O7", "space_group": "P2_1/c", "property": "refractive index and optical absorption", "method": {"name": "r²SCAN by independent particles, moved to HSE06's gap, without excitons, local fields, phonons or spin–orbit coupling", "program": "dft", "known_error": "In our tests on 54 crystals with direct gaps over 1.2 eV, it missed the refractive index measured below the gap by 3% on average, while Abbe numbers were about a quarter too high, and absorption near the edge was often only half the measured."}, "notes": ["r²SCAN puts lutetium's filled 4f level too high, so it may form the valence top here or mix into it, where a real crystal's doesn't.", "The onsets share the error of HSE06's gap. In our tests on 19 crystals other than halides to which it gave over 6 eV, HSE06 missed the measured gap, mostly an edge of absorption, by 0.65 eV on average, and was usually too narrow.", "The remaining notes are on the crystal's structure and ground state.", "The gap in r²SCAN is typically 20 to 30% too narrow, by our tests."], "values": {"refractive_index_at_long_wavelengths": 1.6, "electronic_permittivity": 2.56, "refractive_index_at_589_nm": 1.61, "refractive_index_at_589_nm_by_polarisation": {"at 23° from a": 1.6, "along b": 1.62, "at 37° from c": 1.62}, "birefringence_at_long_wavelengths": 0.016, "birefringence_at_589_nm": 0.017, "abbe_number": 73, "onset_of_direct_absorption_at_1_per_μm_eV": 7.86, "onset_above_band_gap_eV": 0.9, "onset_of_direct_absorption_at_10_per_μm_eV": 8.58, "direct_absorption_at_589_nm_per_μm": 0, "efficiency_of_an_ideal_solar_cell_0.5_μm_thick_by_direct_absorption_percent": 0.0}, "structure": {"cell": {"a": 7.898, "b": 10.751, "c": 8.74, "beta": 104.49}, "sites": [["Cs", "4e", 0.1967, 0.1917, 0.0515], ["Lu", "4e", 0.2371, 0.5996, 0.2552], ["P", "4e", 0.1313, 0.5956, 0.8251], ["P", "4e", 0.4252, 0.6292, 0.6835], ["O", "4e", -0.0016, 0.0019, 0.769], ["O", "4e", 0.0863, 0.727, 0.7624], ["O", "4e", 0.1523, 0.5857, 0.0006], ["O", "4e", 0.3186, 0.559, 0.7947], ["O", "4e", 0.3246, 0.6044, 0.5148], ["O", "4e", 0.395, 0.0695, 0.773], ["O", "4e", 0.4371, 0.7341, 0.2286]], "relaxed_in": "r²SCAN", "starting_structure": "a calculated one from the Materials Project"}, "ground_state": {"method": "r²SCAN", "program": "dft", "energy_above_hull_meV_per_atom": 0, "magnetic_order": "none"}, "notes_on_the_results": {"notes": ["Every transition is moved up by 1.08 eV, which makes the least direct gap 7.01 eV, as in HSE06. The band gap in HSE06 is 6.97 eV, and without phonons nothing is absorbed between the two.", "The transition across r²SCAN's least direct gap, at Γ, is forbidden or nearly so: its Kane energy 2|p|²/m is under 0.01 eV. The first transition at that point whose mean Kane energy is 1 eV or more lies 1.72 eV higher.", "Direct absorption that is under 1 per μm, but can still matter in a thick piece, begins at the least direct gap of 7.01 eV.", "Some polarisation reaches 1 per μm at 7.82 eV, and at 7.92 eV all of them do, a spread of 0.09 eV. The first polarisation lies along b and the last perpendicular to the ab plane, 90° apart.", "Up to 14 eV, the mean ε₂, smoothed by 0.1 eV, has peaks of 2.5 at 9.5 eV and 2.6 at 11.2 eV."]}, "run_times": {"this_property": ["HSE06 single point with band energies (44 atoms, 8 k-points, bands at 4 k-points): 35 s on 32 vCPUs (AMD EPYC).", "r²SCAN single point with independent-particle optics (44 atoms, 24 k-points, 348 bands, k·p interpolation between the k-points): 1.7 min on 16 vCPUs (AMD EPYC).", "r²SCAN single point with independent-particle optics (44 atoms, 24 k-points, 1 k-point for the optics, 118 empty bands): 43 s on 16 vCPUs (AMD EPYC).", "Together these used 58 vCPU-minutes."]}}